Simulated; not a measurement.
{"formula": "YRhIrIn", "space_group": "F-43m", "property": "relaxed structure and formation energy", "method": {"name": "r²SCAN", "program": "our DFT code", "known_error": "On alloys and other crystals with few anions or none in our tests, it missed measured formation enthalpies by 0.05 eV per atom and volumes by 1.5% on average. Its competing phases and elements may have used any of our builds. Put on one zero, their energies agreed within 0.13 meV per atom in nine of ten, but about one magnetic run in fifty ended in another state."}, "notes": ["A learned potential took the relaxation's first steps, and DFT finished it. No distortion of lower symmetry was looked for, except any that an order of spins or orbitals brings, so the crystal may be unstable against one.", "The values with spin–orbit coupling rest on a further run, with no atom moved. All the others leave it out. In our tests on six compounds, our DFT code and VASP differed by 0.01 eV per atom on average in the coupling's effect on the formation energy.", "The hull is built from a list of measured and predicted phases of these elements, in the same method. Most of those were relaxed by a learned potential and then loosely by DFT, which in a few left the potential's cell as it was.", "In our tests the cohesive energies of 22 transition metals missed by 0.4 eV per atom on average, and a compound carries its elements' errors in proportion.", "The states at the Fermi level are averaged over about 0.1 eV.", "The formation energy is relative to hcp Y (ferromagnetic in r²SCAN, unlike the real metal; the moments lower that metal by about 40 meV per Y atom), fcc Rh, fcc Ir and tetragonal In.", "Our list of phases has no other structure of this formula, so none was compared."], "structure": {"cell": {"a": 6.614}, "sites": [["Y", "4a", 0, 0, 0], ["Rh", "4c", 0.25, 0.25, 0.25], ["Ir", "4d", 0.75, 0.75, 0.75], ["In", "4b", 0.5, 0.5, 0.5]], "relaxed_in": "r²SCAN", "before_relaxation": {"source": "a calculated one from the Alexandria database", "space_group": "F-43m", "cell": {"a": 6.667}, "sites": [["Y", "4a", 0, 0, 0], ["Rh", "4c", 0.25, 0.25, 0.25], ["Ir", "4d", 0.75, 0.75, 0.75], ["In", "4b", 0.5, 0.5, 0.5]]}}, "values": {"formation_energy_eV_per_atom": -0.695, "energy_above_hull_meV_per_atom": 90, "cohesive_energy_eV_per_atom": 5.47, "band_gap_eV": 0.0, "states_at_fermi_level_per_eV_per_atom": 0.25, "unenhanced_sommerfeld_coefficient_mJ_per_K2_per_mol_of_atoms": 0.58, "density_g_per_cm3": 11.45, "volume_Å3_per_atom": 18.09, "magnetic_order": "none", "formation_energy_with_spin_orbit_eV_per_atom": -0.681, "band_gap_with_spin_orbit_eV": 0.0, "states_at_fermi_level_with_spin_orbit_per_eV_per_atom": 0.23, "dimensions_of_bonding": 3, "is_polar": false, "nearest_neighbours_Å": {"Rh–In": 2.86, "Y–Ir": 2.86, "Y–Rh": 2.86}, "neighbours": {"Y": "4 Rh at 2.86 Å, 4 Ir at 2.86 Å and 6 In at 3.31 Å", "Rh": "4 In at 2.86 Å, 4 Y at 2.86 Å and 6 Ir at 3.31 Å", "Ir": "4 Y at 2.86 Å, 4 In at 2.86 Å and 6 Rh at 3.31 Å", "In": "4 Rh at 2.86 Å, 4 Ir at 2.86 Å and 6 Y at 3.31 Å"}, "lowest_mixture_of_other_formulas": [{"formula": "YRh4In3", "space_group": "P4/mmm", "share_of_atoms": 0.375, "formation_energy_eV_per_atom": -0.684, "structure_is_by_analogy": true}, {"formula": "Y3RhIr2In3", "space_group": "P-62m", "share_of_atoms": 0.281, "formation_energy_eV_per_atom": -0.825, "structure_is_from": "OQMD"}, {"formula": "YIr2", "space_group": "Fd-3m", "share_of_atoms": 0.281, "formation_energy_eV_per_atom": -0.872, "structure_is_from": "the Materials Project"}, {"formula": "YRh2In", "space_group": "Fm-3m", "share_of_atoms": 0.062, "formation_energy_eV_per_atom": -0.81, "structure_is_from": "the Materials Project"}], "energy_above_that_mixture_meV_per_atom": 90}, "notes_on_the_results": {"notes": ["No lower state came from starting with parallel or opposed spins.", "Its electrons could fill whole bands, but these overlap the next by at least 1.11 eV."]}, "run_times": {"relaxation_and_ground_state": ["The learned potential PET-MAD, first guess at the structure, which DFT may not use (4 atoms): 12 s on 4 vCPUs (Intel Xeon).", "Our DFT code, r²SCAN single point, 8 runs: from 5 s (4 atoms, 432 k-points, light settings) to 18 s (8 atoms, 256 k-points, spin-polarised, light settings) on 4 vCPUs (AMD EPYC), summing to 73 s.", "Our DFT code, r²SCAN relaxation, 2 runs (4 atoms): 9 s (8×8×8 k-mesh, 4 steps) and 15 s (14×14×14 k-mesh, 3 steps) on 4 vCPUs (AMD EPYC).", "Our DFT code, r²SCAN single point with band energies (4 atoms, 9×9×9 k-mesh, bands at 108 k-points): 12 s on 4 vCPUs (AMD EPYC).", "Our DFT code, r²SCAN single point with density of states (4 atoms, 12×12×12 k-mesh): 10 s on 4 vCPUs (AMD EPYC).", "Our DFT code, r²SCAN+SOC single point with density of states (4 atoms, 12×12×12 k-mesh): 13 s on 16 vCPUs (AMD EPYC).", "Together these used 12 vCPU-minutes."]}}